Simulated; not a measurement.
{"formula": "Fe2IrI8", "space_group": "Cm", "property": "relaxed structure and formation energy", "method": {"name": "r²SCAN+U+rVV10 (U = 2.5 eV on Fe)", "program": "our DFT code", "known_error": "On oxides and halides with a U in our tests, it missed measured formation enthalpies by 0.03 eV per atom and volumes by 2% on average. Its competing phases and elements may have used any of our builds. Put on one zero, their energies agreed within 0.13 meV per atom in nine of ten, but about one magnetic run in fifty ended in another state."}, "notes": ["A learned potential took the relaxation's first steps, and DFT finished it. No distortion of lower symmetry was looked for, except any that an order of spins or orbitals brings, so the crystal may be unstable against one.", "The values with spin–orbit coupling rest on a further run, with no atom moved and the spins started along c. All the others leave it out. In our tests on six compounds, our DFT code and VASP differed by 0.01 eV per atom on average in the coupling's effect on the formation energy.", "The hull is built from a list of measured and predicted phases of these elements, in the same method. Most of those were relaxed by a learned potential and then loosely by DFT, which in a few left the potential's cell as it was.", "The energies of the metals with a U, and of O₂, F₂ and Cl₂, each have a shift that is fitted to measured formation enthalpies.", "A label such as Fe1 counts that element's sites, in the structure's order.", "The formation energy is relative to Fe's fitted energy, fcc Ir and solid I₂.", "Our list of phases has no other structure of this formula, so none was compared.", "Its gap is called direct or indirect in the zone of the magnetic cell, which is twice as large as the crystal's primitive cell and folds its bands.", "In our tests on five chlorides and bromides, the gap in r²SCAN with a U was up to 1.5 eV too narrow.", "With spin–orbit coupling a gap in r²SCAN+U+rVV10 is usually too narrow, so it needn't be nearer the real one than the gap without.", "r²SCAN+U+rVV10 can choose the wrong magnetic order, or give one to a crystal that really has none.", "With a U, an order of the d orbitals can distort a crystal far more than it really does."], "caution": "Some of these results are doubtful; see the notes after them.", "values": {"formation_energy_eV_per_atom": -0.202, "energy_above_hull_meV_per_atom": 105, "band_gap_eV": 0.64, "gap_is_direct": false, "least_direct_gap_eV": 0.67, "density_g_per_cm3": 5.47, "volume_Å3_per_atom": 36.42, "magnetic_order": "antiferromagnetic", "kind_of_order_is_decided_in_this_method": true, "net_moment_μB_per_formula_unit": 0.0, "formation_energy_with_spin_orbit_eV_per_atom": -0.187, "band_gap_with_spin_orbit_eV": 0.49, "dimensions_of_bonding": 1, "is_polar": true, "nearest_neighbours_Å": {"Fe–I": 2.51, "Ir–I": 2.68}, "neighbours": {"Fe1": "4 I (1 at 2.51, 2 at 2.60 and 1 at 2.61 Å) [FeI₄ tetrahedron, angles 96 to 119°]", "Fe2": "4 I (1 at 2.56, 1 at 2.64 and 2 at 2.68 Å) [FeI₄ tetrahedron, angles 89 to 117°]", "Ir": "6 I (2 at 2.68, 2 at 2.69 and 2 at 2.70 Å) [IrI₆ octahedron]", "I1, I4, I5 and I6": "1 Fe at 2.60 to 2.68 Å and 1 Ir at 2.68 to 2.70 Å (Fe–I–Ir 86 to 120°)", "I2 and I3": "1 Fe at 2.51 to 2.56 Å"}, "shortest_distances_of_other_pairs_Å": {"Fe–Ir": 3.61}, "lowest_mixture_of_other_formulas": [{"formula": "FeI2", "space_group": "C2/m", "share_of_atoms": 0.545, "formation_energy_eV_per_atom": -0.431, "structure_is_from": "the Materials Project"}, {"formula": "IrI3", "space_group": "C2/m", "share_of_atoms": 0.364, "formation_energy_eV_per_atom": -0.197, "structure_is_from": "the Materials Project"}, {"formula": "I2", "share_of_atoms": 0.091}], "energy_above_that_mixture_meV_per_atom": 105}, "structure": {"cell": {"a": 14.385, "b": 8.201, "c": 6.791, "beta": 90.17}, "sites": [["Fe", "2a", 0, 0, 0], ["Fe", "2a", 0.3257, 0, 0.161], ["Ir", "2a", 0.1551, 0, 0.5831], ["I", "2a", 0.3193, 0, 0.7728], ["I", "2a", 0.4979, 0, 0.2557], ["I", "2a", 0.8301, 0, 0.9147], ["I", "2a", 0.9932, 0, 0.3844], ["I", "4b", 0.0867, 0.2352, 0.8206], ["I", "4b", 0.2274, 0.23, 0.3487]], "relaxed_in": "r²SCAN+U+rVV10 (U = 2.5 eV on Fe)", "before_relaxation": {"source": "a calculated one from the Alexandria database", "space_group": "C2/m", "cell": {"a": 14.772, "b": 9.366, "c": 6.884, "beta": 92.38}, "sites": [["Fe", "4i", 0.1626, 0, 0.4282], ["Ir", "2a", 0, 0, 0], ["I", "4i", 0.1558, 0, 0.8033], ["I", "4i", 0.3296, 0, 0.3713], ["I", "8j", 0.0743, 0.2018, 0.2383]]}}, "notes_on_the_results": {"notes": ["The crystal's relaxation began in space group C2/m with 11 atoms in the primitive cell, and didn't keep that symmetry.", "Through its 4 I, each Fe shares an edge with 1 Ir, and a corner with 1 Ir. Through its 6 I, Ir shares edges with 2 Fe, and corners with 2 Fe.", "The strongest bonds, judged by their lengths, form chains, and the shortest contact between those is I–I at 3.89 Å.", "Occupations of the d shells' natural orbitals, out of 1 for each spin, with U = 2.5 eV on Fe: Fe1, majority 1.00 × 5 and minority 0.39, 0.33, 0.26, 0.13, 0.08; Fe2, majority 1.00 × 4, 0.99 and minority 0.97, 0.13, 0.12, 0.09, 0.06.", "The electrons with a U may settle in several states, and this is the lowest that a search found in this cell. The orbitals with a U have less symmetry than the starting structure, and the atoms were free to follow.", "Spin–orbit coupling changes the gap by at most a third, and on average narrows the direct gaps by under a third of the least one, so the bands are taken not to be inverted by it. Its band edges weren't searched for again with spin–orbit coupling, so its gap with that may be too wide."]}, "run_times": {"relaxation_and_ground_state": ["The learned potential PET-OMat, first guess at the structure, which DFT may not use (11 atoms): 8 s on 4 vCPUs (Intel Xeon).", "Our DFT code, r²SCAN+U+rVV10 single point, 14 runs: from 15 s (11 atoms, 30 k-points, light settings) to 1.8 min (11 atoms, 30 k-points, spin-polarised) on 4 vCPUs, summing to 11 min.", "Our DFT code, r²SCAN+U+rVV10 single point, 19 runs (spin-polarised): from 17 s (11 atoms, 50 k-points, light settings) to 77 s (22 atoms, 24 k-points, light settings) on 16 vCPUs (Intel Xeon), summing to 13 min.", "Our DFT code, r²SCAN+U+rVV10 search for the lowest filling of the orbitals, 3 runs (spin-polarised, light settings): from 2.5 min (22 atoms, 4 k-points) to 12 min (11 atoms, 9 k-points) on 4 vCPUs, summing to 18 min.", "Our DFT code, r²SCAN+U+rVV10 relaxation, 6 runs (spin-polarised): from 27 s (11 atoms, 48 k-points, 2 steps) to 2.2 min (22 atoms, 48 k-points, 5 steps) on 16 vCPUs (Intel Xeon), summing to 7.1 min.", "Our DFT code, r²SCAN+U+rVV10 single point with band energies, 3 runs (22 atoms, spin-polarised): from 39 s (18 k-points, bands at 10 k-points) to 5.7 min (48 k-points, bands at 71 k-points) on 16 vCPUs (Intel Xeon), summing to 8.2 min.", "Our DFT code, r²SCAN+U+rVV10+SOC single point with band energies (22 atoms, 18 k-points, bands at 10 k-points): 3.1 min on 16 vCPUs (Intel Xeon).", "Together these used 10 vCPU-hours."]}}